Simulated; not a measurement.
{"formula": "Mg2GeS4", "space_group": "I-42m", "property": "orbital make-up of the electronic states", "method": {"name": "r²SCAN, with Löwdin's projections of the states", "program": "our DFT code", "known_error": "In our tests on 61 crystals, our DFT code and VASP agreed within 0.05 eV on a centre and 1 point on a share nine times in ten, but another choice of orbitals often changes a share by 10 to 60% of itself, and typically moves a centre by 0.1 eV, or by 0.3 for an early metal's d and 0.7 for a metal's p."}, "notes": ["Our DFT code projects the states on free atoms' orbitals, made orthogonal by Löwdin's method, and our own script averages over energy, so counts and shares are approximate.", "A shell's centre is the mean energy of the middle 80% of its filled states, over all its element's atoms, and its marks are the means around their 10% and 90% points. Its count includes its share of the bonds, so a formally empty shell has one too.", "Energies are from the valence-band top, and states are counted down to −17 eV. A shell may have gaps between its marks, so its centre is a mean and needn't be a level. Weight in a distant band can pull a mark far out, and the centre too.", "The shares of the highest filled and the lowest empty state are means over any states that are degenerate with them. Those within 0.3 eV can differ, since a flatter band nearby can outweigh that state.", "The rest of the states lies in shells that aren't named, such as most elements' outer s, or in no orbital, as between the atoms. Most metals' empty p shells aren't projected on, so their neighbours' counts and shares take in part of that weight.", "The remaining notes are on the crystal's structure and ground state.", "The gap in r²SCAN is typically 20 to 30% too narrow, by our tests."], "caution": "The crystal's structure or ground state is in some doubt; see the notes after the results.", "values": {"filled_shells": {"Ge 4s": {"electrons_per_atom": 1.2, "centre_eV": -9.62, "lower_mark_eV": -13.4, "upper_mark_eV": -6.6}, "Ge 4p": {"electrons_per_atom": 2.2, "centre_eV": null, "lower_mark_eV": null, "upper_mark_eV": -2.4}, "S 3p": {"electrons_per_atom": 5.0, "centre_eV": -1.69, "lower_mark_eV": -4.1, "upper_mark_eV": -0.3}}, "shares_within_0.3_eV_of_the_valence_band_top_percent": {"S 3p": 98, "the rest": 2}, "shares_within_0.3_eV_of_the_conduction_band_bottom_percent": {"S 3p": 48, "Ge 4s": 30, "Ge 4p": 1, "the rest": 21}, "shares_of_the_highest_filled_state_percent": {"S 3p": 98, "the rest": 2}, "shares_of_the_lowest_empty_state_percent": {"S 3p": 48, "Ge 4s": 29, "the rest": 24}}, "structure": {"cell": {"a": 5.933, "c": 9.574}, "sites": [["Mg", "4d", 0, 0.5, 0.25], ["Ge", "2a", 0, 0, 0], ["S", "8i", 0.2275, 0.2275, 0.1175]], "relaxed_in": "r²SCAN", "starting_structure": "a calculated one from the Alexandria database"}, "ground_state": {"method": "r²SCAN", "program": "our DFT code", "energy_above_hull_meV_per_atom": 58, "magnetic_order": "none"}, "notes_on_the_results": {"notes": ["Part of Ge 4p lies far down, among the s bands, which pull its lower mark down to −11.8 eV, and can pull its centre too, which comes out at −5.88 eV, so neither is given as a value.", "The remaining notes are on the crystal's structure and ground state.", "The crystal lies 58 meV per atom above another structure of this formula, one from the Materials Project in space group Pnma."]}, "run_times": {"this_property": ["Our DFT code, r²SCAN single point with density of states (7 atoms, 6×6×6 k-mesh, 12×12×12 k-mesh for the density of states): 14 s on 16 vCPUs (AMD EPYC)."]}}